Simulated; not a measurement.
{"formula": "Sr3Ir2Ge4", "space_group": "C2/m", "property": "plasma frequency and Fermi velocity", "method": {"name": "r²SCAN", "program": "The DFT code and BoltzTraP2 26.3.1", "known_error": "In our tests on 28 metals, its plasma frequencies missed the measured ones by 13% in the median and were mostly too high, most of all in the magnets Fe and FeSn, at 1.7 and 2.6 times the measured."}, "notes": ["BoltzTraP2 interpolated the bands from 5888 irreducible k-points. The sums over the Fermi surface are at 300 K, without spin–orbit coupling. The plasma frequency is Drude's, unscreened. All electrons are taken to have one mean free path λ, which isn't calculated. Correlations that make electrons heavier are left out."], "values": {"plasma_frequency_eV": 3.41, "rms_fermi_velocity_1e5_m_per_s": 5.24, "resistivity_times_mean_free_path_1e-16_ohm_m2": 24.6, "lowest_plasma_frequency_eV": 1.19, "highest_plasma_frequency_eV": 4.76, "resistivity_times_mean_free_path_along_best_axis_1e-16_ohm_m2": 14.0, "resistivity_times_mean_free_path_along_worst_axis_1e-16_ohm_m2": 123}, "structure": {"cell": {"a": 12.059, "b": 4.093, "c": 8.986, "beta": 97.14}, "sites": [["Sr", "2a", 0, 0, 0], ["Sr", "4i", 0.3355, 0, 0.3429], ["Ir", "4i", 0.387, 0, 0.7239], ["Ge", "4i", 0.0581, 0, 0.3769], ["Ge", "4i", 0.2743, 0, 0.9281]], "relaxed_in": "r²SCAN", "starting_structure": "a calculated one from the Alexandria database"}, "ground_state": {"method": "r²SCAN", "program": "dft", "energy_above_hull_meV_per_atom": 76, "magnetic_order": "none"}, "notes_on_the_results": {"notes": ["The plasma frequency is 4.76 eV along b, 3.28 at 18° from [10−1] and 1.19 along [101], with a root mean square of 3.41. On their own k-mesh, these sums have 0.40 states per eV and atom at the Fermi level.", "The resistivity times λ is 14.0 × 10⁻¹⁶ Ω m² along b, 23.8 at 17° from [10−1] and 123 along [101], with a harmonic mean of 24.6."]}, "run_times": {"this_property": ["r²SCAN single point with band energies, 13 runs (9 atoms, 225 k-points): from 12 s (bands at 112 k-points) to 54 s (bands at 1,472 k-points) on 16 vCPUs, summing to 6.1 min.", "BoltzTraP2, band interpolation and Boltzmann transport, 4 runs (9 atoms, 6 bands): from 3 s (112 irreducible k-points) to 22 s (2,074 irreducible k-points) on 4 vCPUs (AMD EPYC), summing to 35 s.", "BoltzTraP2, band interpolation and Boltzmann transport (9 atoms, 6 bands, 5,888 irreducible k-points): 91 s on 32 vCPUs (AMD EPYC).", "Together these used 2.5 vCPU-hours."]}}